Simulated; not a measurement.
{"property": "migration barrier of a dopant or an impurity", "host": "Si", "host_structure": "diamond-cubic", "guest": "Li", "defect": "interstitial Li", "charge": 1, "unpaired_electrons": 0, "choice_of_charge": "Only this charge was tried. It needn't be the stable one at a given Fermi level.", "definition": "The highest point of the lowest path that was found on which the guest can travel without end in at least one direction, counted from the defect's lowest form (a form is a relaxed local minimum), at a fixed charge and spin. As for diffusion in equilibrium, the path needn't pass through that form, though a guest that starts there has to get out of it first. The guest may take a host atom's site while that atom stays beside it (within 3.3 Å for the lowest form, unless the path has a lower one, and about 4.7 Å on the way, or 0.3 Å more in the larger cell). It leaves out the energy to form the defect, and any trapping at others.", "method": "Plane-wave PAW DFT in our DFT code, on the host's r²SCAN lattice, with the supercell fixed and all atoms free. Forms were relaxed from many starts and joined by climbing-image elastic bands, in r²SCAN at 420 eV, in 64 sites with 2×2×2 k-points. The search then went on from its low forms and hops in 216 sites with one mean-value k-point. In all it took 30 relaxations and 9 bands in r²SCAN. r²SCAN's barrier is from single points on the deciding structures, at 520 eV with 2×2×2 k-points. HSE06's adds to each of those the change from r²SCAN to HSE06 in the 64-site cell, where both relaxed the forms and the bands. HSE06 had no search of its own. The barrier has no spin polarisation. Single points at 420 eV, with the searches' k-points, then tested the lowest form and the highest saddle against r²SCAN's triplet and, if that lay under 2.5 eV above, against a start with opposite spins. Warnings about magnetism can come from those. A charged cell has a uniform background, and no correction, which would nearly cancel in a barrier. There is no zero-point, thermal, spin–orbit or added dispersion term.", "known_errors": "Against measured barriers of interstitials, r²SCAN missed 13 in covalent semiconductors, mostly silicon, by 0.11 eV on average (at worst 0.75 too low); 5 of H, Li and He in TiO₂, SnO₂ and In₂O₃ by 0.42 eV on average (at worst 1.15 too low); and 10 loosely measured ones, most in nitrides, by 0.43 eV on average (at worst 1.15 too low). HSE06 did about as well. None was of a halogen or in HfO₂, ZrO₂ or Al₂O₃, and a measured barrier can include trapping or be along a harder direction. The search can miss a lower form or path. A second one, with other random starts and twice the effort, moved 3 of 97 barriers by over 0.1 eV. VASP, on the same structures, came within 0.02 eV of 18 r²SCAN barriers of closed-shell defects in hosts with a gap, on average, and 0.11 at worst.", "migration_barrier_eV": {"r2SCAN": 0.65, "HSE06": 0.64}, "r2SCAN_barrier_is_for_travel": "in all three dimensions", "directions": {"about": "These are r²SCAN's as relaxed, and those by extent count from form A. Directions and planes are in the conventional cell, and stand for their equivalents, which together may span more dimensions than one path does. All but the lowest had a lighter search, and so are upper bounds.", "r2SCAN_barriers_by_extent_of_travel_eV": {"in all three dimensions": 0.65}}, "path": {"about": "Structures and energies here are r²SCAN's as relaxed, before the final single points, and energies count from form A. A letter stands for all of a form's copies by symmetry, and a hop may be taken either way. Up to five of the lowest forms are listed, with those on the path. Other atoms than those named may lie well off their sites.", "forms": {"A": {"r2SCAN_energy_eV": 0.0, "is": "Li between the sites. Nearest to the guest are 4 Si at 2.44 to 2.45 Å and 6 Si at 2.74 to 2.75 Å."}}, "hops": [{"hop": 1, "between": ["A", "A"], "largest_moves": "Li by 2.4 Å", "r2SCAN_energies_along_it_eV": [0.0, 0.33, 0.65, 0.51, 0.14, 0.0], "is_the_highest": true}], "a_sequence_of_hops_that_repeats": [1], "at_the_highest_saddle": "Nearest to the guest are 6 Si at 2.36 Å."}, "r2SCAN_as_relaxed_by_sites_in_the_supercell_eV": {"64": 0.66, "216": 0.65, "64, for the larger cell's form and saddle": 0.66}, "structures": {"about": "The cells are the host's r²SCAN ones. The atoms are those within 4.5 Å of the guest, in Å from it, as r²SCAN relaxed them. The saddle needn't lie beside the lowest form.", "space_group": "Fd-3m (227)", "conventional_cell_ang": [[5.444, 0.0, 0.0], [0.0, 5.444, 0.0], [0.0, 0.0, 5.444]], "supercell_ang": [[0.0, -16.332, 0.0], [-16.332, 0.0, 0.0], [0.0, 0.0, -16.332]], "lowest_form": ["Li 0.00 0.00 0.00", "Si -1.41 -1.41 1.41", "Si 1.41 -1.41 -1.41", "Si -1.41 1.41 -1.41", "Si 1.41 1.41 1.41", "Si -2.74 0.00 0.00", "Si 0.00 -2.74 0.00", "Si 0.00 0.00 -2.74", "Si 0.00 0.00 2.75", "Si 0.00 2.75 0.00", "Si 2.75 0.00 0.00"], "highest_saddle": ["Li 0.00 0.00 0.00", "Si -2.13 -0.72 -0.72", "Si -0.72 -2.13 0.72", "Si 0.72 2.13 -0.72", "Si 2.13 0.72 0.72", "Si 0.72 -0.72 2.13", "Si -0.72 0.73 -2.13", "Si 2.03 -2.03 -2.03", "Si -2.03 2.03 2.03", "Si 0.68 -0.68 -3.42", "Si -0.68 0.68 3.42", "Si 0.68 -3.42 -0.68", "Si -3.42 0.68 0.68", "Si 3.42 -0.68 -0.68", "Si -0.68 3.42 0.68"]}, "warnings_in_any_run_including_those_set_aside": {"cutoff_below_recommended": "The cutoff of 420 eV is below the recommended 500 eV.", "lost_moment": "An atom or the cell lost its initial magnetic moment."}, "run_times": ["a first look at one charge, with several r²SCAN relaxations side by side, in our DFT code (65 atoms): 138 s on 16 vCPUs (AMD EPYC).", "a stretch of the search, which is many r²SCAN relaxations and elastic bands, in our DFT code, 2 runs (65 to 217 atoms): 701 to 771 s each on 16 vCPUs (AMD EPYC).", "r²SCAN single point, in our DFT code, 2 runs (65 atoms): 28 to 30 s each on 16 vCPUs (AMD EPYC).", "r²SCAN single point, at the higher cutoff and on the finer mesh, in our DFT code, 2 runs (217 atoms): 152 to 168 s each on 16 vCPUs (AMD EPYC).", "relaxations in r²SCAN and then in HSE06, in our DFT code (65 atoms): 74 s on 16 vCPUs (AMD EPYC).", "elastic bands in r²SCAN and then in HSE06, with their ends' relaxations, in our DFT code (65 atoms): 276 s on 16 vCPUs (AMD EPYC).", "HSE06 single point, in our DFT code (65 atoms): 65 s on 16 vCPUs (AMD EPYC).", "r²SCAN single points that test a closed shell against spin-polarised states, in our DFT code (217 atoms): 341 s on 16 vCPUs (AMD EPYC).", "r²SCAN and HSE06 single points that test a closed shell against spin-polarised states, in our DFT code, 2 runs (65 atoms): 364 to 490 s each on 16 vCPUs (AMD EPYC)."]}